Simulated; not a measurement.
{"series": "Ions by the loss of H from AsH₃₋ₙMeₙ, in the gas", "what_changes": "the number of H ligands that Me replaces, n", "about": "These values are gathered from the members' own records, and the series may have further members that aren't given here. A pair of members is compared in the methods that have both. The methods disagree on it if two put it in opposite orders, each by more than any stated margin, and it's otherwise too close to tell if one is within that margin. Signs are counted likewise. A percentage is null where the mean size is within the margin. Agreement between methods doesn't show that they're right.", "quantities": [{"quantity": "the threshold at 0 K of dissociative attachment, with the electron on what is lost, in eV", "methods_and_checks": ["A threshold is the least energy that an electron has to bring for the parts at rest, with no barrier or resonance calculated, and a negative one means that the step gives out energy. Single points in PySCF, in a triple-zeta basis with diffuse functions (quadruple zeta for CCSD(T)), on ωB97X-D3(BJ) structures, with a shared spin–orbit shift and, unless the value is vertical, zero-point energy. A member may never have been made. Each ion has the lowest form that any start reached. Other isomers weren't searched for, and may lie lower. Thresholds of attachment aren't checked against measurements."], "members": [{"member": "e⁻ + AsH3 → AsH2 + H⁻", "ωB97M-V": 2.33, "PBE0-D3(BJ)": 2.45, "r²SCAN-D4": 2.38, "B2GP-PLYP-D3(BJ)": 2.52, "CCSD(T)": 2.39}, {"member": "e⁻ + AsH2Me → AsHMe + H⁻", "ωB97M-V": 2.3, "PBE0-D3(BJ)": 2.4, "r²SCAN-D4": 2.33, "B2GP-PLYP-D3(BJ)": 2.49, "CCSD(T)": 2.36}, {"member": "e⁻ + AsHMe2 → AsMe2 + H⁻", "ωB97M-V": 2.27, "PBE0-D3(BJ)": 2.37, "r²SCAN-D4": 2.29, "B2GP-PLYP-D3(BJ)": 2.46, "CCSD(T)": 2.34}], "agreement": {"margin": 0.05, "all methods": {"on_each_member's_sign": {"agree": 3, "disagree": 0}, "on_each_pair's_order": {"agree": 0, "disagree": 0, "too_close_to_tell": 3}}, "PBE0-D3(BJ) against ωB97M-V": {"on_each_member's_sign": {"agree": 3, "disagree": 0}, "on_each_pair's_order": {"agree": 1, "disagree": 0, "too_close_to_tell": 2}, "mean_difference": 0.107, "mean_absolute_difference_as_percent_of_the_mean_size": 4.6, "mean_absolute_difference_in_changes_between_members_as_percent_of_their_mean_size": null}, "r²SCAN-D4 against ωB97M-V": {"on_each_member's_sign": {"agree": 3, "disagree": 0}, "on_each_pair's_order": {"agree": 1, "disagree": 0, "too_close_to_tell": 2}, "mean_difference": 0.0333, "mean_absolute_difference_as_percent_of_the_mean_size": 1.4, "mean_absolute_difference_in_changes_between_members_as_percent_of_their_mean_size": null}, "B2GP-PLYP-D3(BJ) against ωB97M-V": {"on_each_member's_sign": {"agree": 3, "disagree": 0}, "on_each_pair's_order": {"agree": 1, "disagree": 0, "too_close_to_tell": 2}, "mean_difference": 0.19, "mean_absolute_difference_as_percent_of_the_mean_size": 8.3, "mean_absolute_difference_in_changes_between_members_as_percent_of_their_mean_size": null}, "CCSD(T) against ωB97M-V": {"on_each_member's_sign": {"agree": 3, "disagree": 0}, "on_each_pair's_order": {"agree": 0, "disagree": 0, "too_close_to_tell": 3}, "mean_difference": 0.0633, "mean_absolute_difference_as_percent_of_the_mean_size": 2.8, "mean_absolute_difference_in_changes_between_members_as_percent_of_their_mean_size": null}}}, {"quantity": "the threshold at 0 K of dissociative ionisation, in eV", "methods_and_checks": ["A threshold is the least energy that an electron has to bring for the parts at rest, with no barrier or resonance calculated, and a negative one means that the step gives out energy. Single points in PySCF, in a triple-zeta basis with diffuse functions (quadruple zeta for CCSD(T)), on ωB97X-D3(BJ) structures, with a shared spin–orbit shift and, unless the value is vertical, zero-point energy. A member may never have been made. Each ion has the lowest form that any start reached. Other isomers weren't searched for, and may lie lower. The check that follows covers only the members that are marked as within it. On 16 measured thresholds of dissociative ionisation (of halomethanes, three hydrides and three carbonyls), ωB97M-V is off by a mean of 0.25 eV (2.1%), which passes the limit of 3% that was set beforehand, as do its trends."], "members": [{"member": "e⁻ + AsH3 → AsH2⁺ + H + 2 e⁻", "note": "It's within the check.", "ωB97M-V": 12.41, "PBE0-D3(BJ)": 12.53, "r²SCAN-D4": 12.72, "B2GP-PLYP-D3(BJ)": 12.38, "CCSD(T)": 12.46}, {"member": "e⁻ + AsH2Me → AsHMe⁺ + H + 2 e⁻", "ωB97M-V": 11.49, "PBE0-D3(BJ)": 11.54, "r²SCAN-D4": 11.68, "B2GP-PLYP-D3(BJ)": 11.48, "CCSD(T)": 11.59}, {"member": "e⁻ + AsHMe2 → AsMe2⁺ + H + 2 e⁻", "ωB97M-V": 10.8, "PBE0-D3(BJ)": 10.81, "r²SCAN-D4": 10.92, "B2GP-PLYP-D3(BJ)": 10.8, "CCSD(T)": 10.92}], "agreement": {"margin": 0.05, "all methods": {"on_each_member's_sign": {"agree": 3, "disagree": 0}, "on_each_pair's_order": {"agree": 3, "disagree": 0}}, "PBE0-D3(BJ) against ωB97M-V": {"on_each_member's_sign": {"agree": 3, "disagree": 0}, "on_each_pair's_order": {"agree": 3, "disagree": 0}, "mean_difference": 0.06, "mean_absolute_difference_as_percent_of_the_mean_size": 0.5, "mean_absolute_difference_in_changes_between_members_as_percent_of_their_mean_size": 6.8}, "r²SCAN-D4 against ωB97M-V": {"on_each_member's_sign": {"agree": 3, "disagree": 0}, "on_each_pair's_order": {"agree": 3, "disagree": 0}, "mean_difference": 0.207, "mean_absolute_difference_as_percent_of_the_mean_size": 1.8, "mean_absolute_difference_in_changes_between_members_as_percent_of_their_mean_size": 11.8}, "B2GP-PLYP-D3(BJ) against ωB97M-V": {"on_each_member's_sign": {"agree": 3, "disagree": 0}, "on_each_pair's_order": {"agree": 3, "disagree": 0}, "mean_difference": -0.0133, "mean_absolute_difference_as_percent_of_the_mean_size": 0.1, "mean_absolute_difference_in_changes_between_members_as_percent_of_their_mean_size": 1.9}, "CCSD(T) against ωB97M-V": {"on_each_member's_sign": {"agree": 3, "disagree": 0}, "on_each_pair's_order": {"agree": 3, "disagree": 0}, "mean_difference": 0.09, "mean_absolute_difference_as_percent_of_the_mean_size": 0.8, "mean_absolute_difference_in_changes_between_members_as_percent_of_their_mean_size": 4.3}}}, {"quantity": "the threshold at 0 K of dissociative attachment, with the electron on what remains, in eV", "methods_and_checks": ["A threshold is the least energy that an electron has to bring for the parts at rest, with no barrier or resonance calculated, and a negative one means that the step gives out energy. Single points in PySCF, in a triple-zeta basis with diffuse functions (quadruple zeta for CCSD(T)), on ωB97X-D3(BJ) structures, with a shared spin–orbit shift and, unless the value is vertical, zero-point energy. A member may never have been made. Each ion has the lowest form that any start reached. Other isomers weren't searched for, and may lie lower. Thresholds of attachment aren't checked against measurements."], "members": [{"member": "e⁻ + AsH3 → AsH2⁻ + H", "ωB97M-V": 1.91, "PBE0-D3(BJ)": 1.87, "r²SCAN-D4": 1.89, "B2GP-PLYP-D3(BJ)": 1.9, "CCSD(T)": 1.89}, {"member": "e⁻ + AsH2Me → AsHMe⁻ + H", "ωB97M-V": 2.18, "PBE0-D3(BJ)": 2.16, "r²SCAN-D4": 2.18, "B2GP-PLYP-D3(BJ)": 2.17, "CCSD(T)": 2.16}, {"member": "e⁻ + AsHMe2 → AsMe2⁻ + H", "ωB97M-V": 2.39, "PBE0-D3(BJ)": 2.38, "r²SCAN-D4": 2.4, "B2GP-PLYP-D3(BJ)": 2.37, "CCSD(T)": 2.36}], "agreement": {"margin": 0.05, "all methods": {"on_each_member's_sign": {"agree": 3, "disagree": 0}, "on_each_pair's_order": {"agree": 3, "disagree": 0}}, "PBE0-D3(BJ) against ωB97M-V": {"on_each_member's_sign": {"agree": 3, "disagree": 0}, "on_each_pair's_order": {"agree": 3, "disagree": 0}, "mean_difference": -0.0233, "mean_absolute_difference_as_percent_of_the_mean_size": 1.1, "mean_absolute_difference_in_changes_between_members_as_percent_of_their_mean_size": 6.2}, "r²SCAN-D4 against ωB97M-V": {"on_each_member's_sign": {"agree": 3, "disagree": 0}, "on_each_pair's_order": {"agree": 3, "disagree": 0}, "mean_difference": -0.00333, "mean_absolute_difference_as_percent_of_the_mean_size": 0.5, "mean_absolute_difference_in_changes_between_members_as_percent_of_their_mean_size": 6.2}, "B2GP-PLYP-D3(BJ) against ωB97M-V": {"on_each_member's_sign": {"agree": 3, "disagree": 0}, "on_each_pair's_order": {"agree": 3, "disagree": 0}, "mean_difference": -0.0133, "mean_absolute_difference_as_percent_of_the_mean_size": 0.6, "mean_absolute_difference_in_changes_between_members_as_percent_of_their_mean_size": 2.1}, "CCSD(T) against ωB97M-V": {"on_each_member's_sign": {"agree": 3, "disagree": 0}, "on_each_pair's_order": {"agree": 3, "disagree": 0}, "mean_difference": -0.0233, "mean_absolute_difference_as_percent_of_the_mean_size": 1.1, "mean_absolute_difference_in_changes_between_members_as_percent_of_their_mean_size": 2.1}}}]}